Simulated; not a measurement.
{"formula": "CuZn2InSe4", "space_group": "I-42m", "property": "effective masses", "method": {"name": "r²SCAN without spin–orbit coupling or phonons, as the bare bands' conductivity masses, averaged over each edge's carriers at 300 K", "program": "The DFT code and BoltzTraP2 26.3.1"}, "notes": ["A carrier's mass is the harmonic mean over directions.", "The distance to the next band is the least at one k-point, among the states within 0.1 eV of the edge.", "Spin–orbit coupling on its heavy atoms can change the masses markedly.", "Spin–orbit coupling splits a degenerate valence top, and can make the holes' density-of-states mass lighter.", "The remaining notes are on the crystal's structure and ground state.", "r²SCAN puts Cu's and Ag's filled d levels too high, so such a compound's gap is typically 0.6 to 1.1 eV too narrow, and can close."], "caution": "Some of these results are doubtful; see the notes after them.", "structure": {"cell": {"a": 5.734, "c": 11.498}, "sites": [["Cu", "2a", 0, 0, 0], ["Zn", "4d", 0, 0.5, 0.25], ["In", "2b", 0, 0, 0.5], ["Se", "8i", 0.2356, 0.2356, 0.1284]], "relaxed_in": "r²SCAN", "starting_structure": "a calculated one from the Materials Project"}, "values": {"electron_mass_mₑ": 0.099, "electron_masses_by_direction_mₑ": {"in the ab plane": 0.095, "along c": 0.11}, "electron_density_of_states_mass_mₑ": 0.092, "effective_density_of_conduction_states_at_300_K_per_cm3": 7e+17, "conduction_bottom_at": "Γ", "distance_to_the_next_conduction_band_eV": 1.75, "hole_mass_mₑ": 0.83, "hole_masses_by_direction_mₑ": {"in the ab plane": 0.78, "along c": 0.95}, "hole_density_of_states_mass_mₑ": 1.8, "effective_density_of_valence_states_at_300_K_per_cm3": 6.1e+19, "valence_top_at": "Γ", "distance_to_the_next_valence_band_eV": 0.0}, "ground_state": {"method": "r²SCAN", "program": "dft", "energy_above_hull_meV_per_atom": 5, "magnetic_order": "none"}, "notes_on_the_results": {"notes": ["Two bands meet at the valence top.", "The gap of these bands, 0.71 eV, is well under HSE06's with spin–orbit coupling, 1.38, so a light band's mass is probably too light."], "on_the_method": {"known_error": "These bands' gap is far from HSE06's, which our tests don't cover, and a light band's mass can then be off by a factor of two or more."}}, "run_times": {"this_property": ["r²SCAN single point with band energies (8 atoms, 147 k-points, bands at 30 k-points): 24 s on 4 vCPUs (AMD EPYC).", "r²SCAN single point with band energies, 5 runs (8 atoms, 147 k-points): from 13 s (bands at 155 k-points) to 21 s (bands at 320 k-points) on 16 vCPUs (AMD EPYC), summing to 91 s.", "BoltzTraP2, band interpolation and Boltzmann transport (8 atoms, 4 bands, 676 irreducible k-points): 17 s on 4 vCPUs (AMD EPYC).", "Together these used 27 vCPU-minutes."]}}